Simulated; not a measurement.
{"formula": "NiIr3", "space_group": "P-6m2", "property": "relaxed structure and formation energy", "method": {"name": "r²SCAN", "program": "dft", "known_error": "On magnetic metals in our tests, it missed measured formation enthalpies by 0.08 eV per atom and volumes by 2% on average. Its competing phases and elements may have used any of our builds. Put on one zero, their energies agreed within 0.13 meV per atom in nine of ten, but about one magnetic run in fifty ended in another state."}, "notes": ["A learned potential took the relaxation's first steps, and DFT finished it. No distortion of lower symmetry was looked for, except any that an order of spins or orbitals brings, so the crystal may be unstable against one.", "The values with spin–orbit coupling rest on a further run, with no atom moved and the spins started along c. All the others leave it out.", "The hull is built from a list of measured and predicted phases of these elements, in the same method. Most of those were relaxed by a learned potential and then loosely by DFT, which in a few left the potential's cell as it was.", "In our tests the cohesive energies of 22 transition metals missed by 0.4 eV per atom on average, and a compound carries its elements' errors in proportion.", "The states at the Fermi level are averaged over about 0.1 eV.", "A label such as Ir1 counts that element's sites, in the structure's order.", "The formation energy is relative to ferromagnetic fcc Ni and fcc Ir.", "r²SCAN can give a metal moments that are too large, or that the real one lacks, and can choose the wrong order."], "structure": {"cell": {"a": 2.705, "c": 8.523}, "sites": [["Ni", "1a", 0, 0, 0], ["Ir", "1b", 0, 0, 0.5], ["Ir", "2h", "1/3", "2/3", 0.24]], "relaxed_in": "r²SCAN", "before_relaxation": {"source": "a calculated one from the Alexandria database", "space_group": "P-6m2", "cell": {"a": 2.72, "c": 8.628}, "sites": [["Ni", "1a", 0, 0, 0], ["Ir", "1b", 0, 0, 0.5], ["Ir", "2h", "1/3", "2/3", 0.2406]]}}, "values": {"formation_energy_eV_per_atom": 0.075, "energy_above_hull_meV_per_atom": 86, "cohesive_energy_eV_per_atom": 6.43, "band_gap_eV": 0.0, "states_at_fermi_level_per_eV_per_atom": 1.1, "unenhanced_sommerfeld_coefficient_mJ_per_K2_per_mol_of_atoms": 2.58, "density_g_per_cm3": 19.53, "volume_Å3_per_atom": 13.51, "magnetic_order": "antiferromagnetic", "kind_of_order_is_decided_in_this_method": true, "net_moment_μB_per_formula_unit": 0.0, "formation_energy_with_spin_orbit_eV_per_atom": 0.066, "band_gap_with_spin_orbit_eV": 0.0, "states_at_fermi_level_with_spin_orbit_per_eV_per_atom": 1.08, "dimensions_of_bonding": 3, "is_polar": false, "nearest_neighbours_Å": {"Ni–Ir": 2.57, "Ir–Ir": 2.71}, "neighbours": {"Ni": "6 Ir at 2.57 Å and 6 Ni at 2.71 Å [anticuboctahedron]", "Ir1": "12 Ir at 2.71 Å [anticuboctahedron]", "Ir2": "3 Ni at 2.57 Å and 9 Ir at 2.71 Å [anticuboctahedron]"}, "lowest_mixture_of_other_formulas": [{"formula": "NiIr", "space_group": "I4_1/amd", "share_of_atoms": 0.5, "formation_energy_eV_per_atom": -0.021, "structure_is_from": "Alexandria"}, {"formula": "Ir", "share_of_atoms": 0.5}], "energy_above_that_mixture_meV_per_atom": 86}, "notes_on_the_results": {"notes": ["Another structure of this formula, one from the Materials Project in space group I4/mmm, lies 67 meV per atom below the crystal. That structure has a formation energy of 0.008 eV per atom and 13.4 Å³ per atom, and is listed with 4 atoms in its primitive cell. On its own mesh of k-points, that structure's gap is zero in r²SCAN.", "The relaxed crystal is itself among the listed phases, one built by analogy with a form of Co₃Ni."]}, "run_times": {"relaxation_and_ground_state": ["The learned potential PET-OMat, first guess at the structure, which DFT may not use (4 atoms): 7 s on 4 vCPUs (Intel Xeon).", "r²SCAN single point, 9 runs: from 9 s (4 atoms, 243 k-points, spin-polarised) to 65 s (8 atoms, 392 k-points, spin-polarised, light settings) on 4 vCPUs (Intel Xeon), summing to 3.9 min.", "r²SCAN single point, 2 runs (16 atoms, 192 k-points, spin-polarised, light settings): 37 to 50 s each on 16 vCPUs (Intel Xeon).", "r²SCAN relaxation (4 atoms, 980 k-points, spin-polarised, 5 steps): 26 s on 4 vCPUs (Intel Xeon).", "r²SCAN relaxation, 2 runs (spin-polarised): 28 s (8 atoms, 972 k-points, 4 steps) and 77 s (4 atoms, 4,608 k-points, 5 steps) on 16 vCPUs (Intel Xeon).", "r²SCAN single point with band energies (8 atoms, 972 k-points, bands at 183 k-points, spin-polarised): 33 s on 16 vCPUs (Intel Xeon).", "r²SCAN single point with density of states (8 atoms, 242 k-points, 1,936-point k-mesh for the density of states, spin-polarised): 17 s on 16 vCPUs (Intel Xeon).", "r²SCAN+SOC single point with density of states (8 atoms, 242 k-points, 1,936-point k-mesh for the density of states): 49 s on 16 vCPUs (Intel Xeon).", "Together these used 95 vCPU-minutes."]}}